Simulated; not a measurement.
{"formula": "CaY2As2", "space_group": "P4/mbm", "property": "orbital make-up of the electronic states", "method": {"name": "r²SCAN, with Löwdin's projections of the states", "program": "our DFT code", "known_error": "In our tests on 61 crystals, our DFT code and VASP agreed within 0.05 eV on a centre and 1 point on a share nine times in ten, but another choice of orbitals often changes a share by 10 to 60% of itself, and typically moves a centre by 0.1 eV, or by 0.3 for an early metal's d and 0.7 for a metal's p."}, "notes": ["Our DFT code projects the states on free atoms' orbitals, made orthogonal by Löwdin's method, and our own script averages over energy, so counts and shares are approximate.", "A shell's centre is the mean energy of the middle 80% of its filled states, over all its element's atoms, and its marks are the means around their 10% and 90% points. Its count includes its share of the bonds, so a formally empty shell has one too.", "Energies are from the Fermi level, and states are counted down to −17 eV. A shell may have gaps between its marks, so its centre is a mean and needn't be a level. Weight in a distant band can pull a mark far out, and the centre too.", "Densities of states are of both spins, and are converged to about 5%, except beside narrow peaks and in dips. Those at the Fermi level are averaged over about 0.1 eV, so beside a steep edge they take in its tail.", "The rest of the states lies in shells that aren't named, such as most elements' outer s, or in no orbital, as between the atoms. Most metals' empty p shells aren't projected on, so their neighbours' counts and shares take in part of that weight.", "The empty d shell of Ca is projected on for the shares, and not for the counts.", "The d shells of Ca and Y are wide enough to take in part of the neighbours' states, so their weight in the filled states and at the Fermi level can be too high."], "values": {"filled_shells": {"Y 4d": {"electrons_per_atom": 2.1, "centre_eV": null, "lower_mark_eV": null, "upper_mark_eV": -0.4}, "As 4s": {"electrons_per_atom": 1.6, "centre_eV": -11.05, "lower_mark_eV": -11.6, "upper_mark_eV": -9.9}, "As 4p": {"electrons_per_atom": 4.1, "centre_eV": -3.03, "lower_mark_eV": -4.4, "upper_mark_eV": -1.6}}, "states_at_the_fermi_level_per_eV_per_atom": 0.17, "mean_states_per_eV_per_atom_in_ranges_from_the_fermi_level": {"−1.5 to 0 eV": 0.32, "−0.3 to 0 eV": 0.18, "0 to 0.3 eV": 0.29, "0 to 1.5 eV": 0.55}, "shares_at_the_fermi_level_percent": {"Y 4d": 61, "Ca 3d": 18, "As 4p": 7, "the rest": 14}, "states_at_the_fermi_level_per_eV_per_atom_of_its_element": {"Ca 3d": 0.15, "Y 4d": 0.26, "As 4s": 0.002, "As 4p": 0.028}}, "structure": {"cell": {"a": 7.847, "c": 3.98}, "sites": [["Ca", "2a", 0, 0, 0], ["Y", "4h", 0.1548, 0.6548, 0.5], ["As", "4g", 0.3488, 0.8488, 0]], "relaxed_in": "r²SCAN", "starting_structure": "a calculated one from the Alexandria database"}, "ground_state": {"method": "r²SCAN", "program": "our DFT code", "energy_above_hull_meV_per_atom": 113, "magnetic_order": "none"}, "notes_on_the_results": {"notes": ["Part of Y 4d lies far down, among the s bands, which pull its lower mark down to −7.9 eV, and can pull its centre too, which comes out at −2.47 eV, so neither is given as a value.", "Within 1.5 eV of the Fermi level the density of states, per eV and atom and averaged over about 0.1 eV, is highest (1.04) at +0.65 eV. It stays above half of that from +0.33 to +0.88 eV. Within 1.5 eV of the Fermi level it is lowest (0.055) at −1.15 eV."]}, "run_times": {"this_property": ["Our DFT code, r²SCAN single point with density of states, 2 runs (10 atoms, 225 k-points, 1,377-point k-mesh for the density of states): 12 to 13 s each on 16 vCPUs (AMD EPYC).", "Of these, the runs added for the analysis of the shells (methods run: r²SCAN) used 3.2 vCPU-minutes.", "Of these, the runs added for the analysis of the Fermi level (methods run: r²SCAN) used 3.5 vCPU-minutes.", "A calculation may also rest on runs that weren't added for it."]}}